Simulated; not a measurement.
{"formula": "RbZn2(BO3)Cl2", "space_group": "R32", "property": "point defect", "of": {"defect": "F on O's site"}, "method": {"name": "DD-RSH-CAM supercell at one k-point, with the atoms held where r²SCAN left them after a search in PBEsol, and corrected for its size", "program": "VASP 6.6.1, with our DFT code for the band gap and the permittivities, and pydefect 0.10.1 for the correction", "known_error": "Seventeen donors' levels were 0.19 eV from measured ones on average, but the six deeper than 0.1 eV were 0.4 off and the worst 1.7."}, "notes": ["Charges from +1 to −1 were calculated, in a supercell of 54 atoms whose images lie 9.9 Å apart. There, at one mean-value k-point, away from Γ, VASP relaxed eleven defect structures with PBEsol, and then, with r²SCAN, the best at each charge that the defect held. A relaxation stops, often at its first step in the second functional, once it is predicted to gain under 4 meV more in the first or 8 meV in the second, and that gain is counted. One that runs out of steps may have up to 50 meV left. The size correction (after Kumagai and Oba) uses a static permittivity of 4.5 to 5.2 by axis.", "In our tests on nine oxides of Zn, Cd or main-group metals, DD-RSH-CAM's gap was always wider than the measured one, by 0.7 eV on average. So this gap may be too wide, and levels may lie nearer one edge or both than is given.", "The remaining notes are on the crystal's structure and ground state.", "The gap in r²SCAN is typically 20 to 30% too narrow, by our tests."], "caution": "Some of these results are doubtful; see the notes after them.", "values": {"host_band_gap_eV": 8.71, "stable_charges": [1, -1], "transition_levels": [{"charges": "+1/-1", "above_valence_band_eV": 6.52, "below_conduction_band_eV": 2.2}]}, "structure": {"cell": {"a": 4.972, "c": 27.379}, "sites": [["Rb", "3a", 0, 0, 0], ["Zn", "6c", 0, 0, 0.1926], ["B", "3b", 0, 0, 0.5], ["O", "9e", 0.7236, 0, 0.5], ["Cl", "6c", 0, 0, 0.275]], "relaxed_in": "r²SCAN", "starting_structure": "a calculated one from the Open Quantum Materials Database"}, "ground_state": {"method": "r²SCAN", "program": "our DFT code", "energy_above_hull_meV_per_atom": 0, "magnetic_order": "none"}, "notes_on_the_results": {"notes": ["VASP then ran DD-RSH-CAM on three of the defect's structures and on the perfect cell, with the atoms held. Those are the states that were stable in r²SCAN or might become so, and the hybrid hasn't tested any other charge. The valence-band top is the perfect cell's highest level, moved by r²SCAN's step from its k-point to the true top, and the gap of 8.7 eV is DD-RSH-CAM's by our DFT code. DD-RSH-CAM's share of exact exchange falls from 100% at short range to 42% at long range, which is the inverse of the crystal's electronic permittivity, and is half way between at 0.4 Å.", "As the Fermi level rises through the gap, the defect's charge goes from +1 to −1. (+1/−1) lies 6.52 eV above the valence-band top and 2.20 eV below the conduction-band bottom. It takes more than one electron at once (negative U), and there the charge 0 lies 0.37 eV higher.", "Counting from the valence-band top, the study from r²SCAN's energies, in HSE06's gap of 5.6 eV, has (+1/−1) at 3.96 eV. That puts (+1/−1) 1.65 eV below HSE06's conduction-band bottom.", "At a charge of +1, it has 1 B at 1.44 Å, where O had 1 B at 1.37 Å and 2 Zn at 1.95 Å (of which 2 Zn are now 2.27 Å away). At a charge of −1, it has 1 B at 1.38 Å, where O had 1 B at 1.37 Å and 2 Zn at 1.95 Å (of which 2 Zn are now 3.14 to 3.55 Å away), and lies 2.5 Å off the site, and one B atom has moved 0.9 Å away from the defect's site.", "At a charge of 0, DD-RSH-CAM leaves a force of 1.2 eV/Å, net of any in the perfect cell, on an atom of a localised state that misses being stable by 0.37 eV, so that state might gain up to some tenths of an eV by relaxing.", "At a charge of −1 it has moved so far that it is really an interstitial beside a vacancy. Only the nearest neighbours are listed, so longer bonds may be left out."]}, "run_times": {"this_property": ["Our DFT code, r²SCAN DFPT permittivity and Born charges with their ground state (9 atoms, 49 k-points, further k-points of its own for the field's response): 37 s on 4 vCPUs (AMD EPYC).", "Our DFT code, RPA@r²SCAN dielectric matrix at one q-point with its ground state (9 atoms, 4 k-points, 815 empty bands, 150 eV screening cutoff): 6 s on 16 vCPUs (AMD EPYC).", "Our DFT code, DD-RSH-CAM single point (9 atoms, 32 k-points): 11 s on 16 vCPUs (AMD EPYC).", "Our DFT code, DD-RSH-CAM's screened stand-in single point with band energies (9 atoms, 32 k-points, bands at 1 k-point): 35 s on 16 vCPUs (Intel Xeon).", "Our DFT code, r²SCAN single point (9 atoms, 49 k-points): 8 s on 4 vCPUs (AMD EPYC).", "Our DFT code, HSE06 single point with band energies (9 atoms, 32 k-points, bands at 1 k-point): 23 s on 16 vCPUs (AMD EPYC).", "Our DFT code, r²SCAN single point with band energies (9 atoms, 108 k-points, bands at 4 k-points): 10 s on 4 vCPUs (AMD EPYC).", "Our DFT code, r²SCAN DFPT Γ-point phonons, permittivity and Born charges with their ground state (9 atoms, 49 k-points, further k-points of its own for the field's response): 23 s on 16 vCPUs (AMD EPYC).", "pydefect, finite-size charge corrections, 12 runs: 2 to 3 s each on 4 vCPUs (AMD EPYC), summing to 27 s.", "Its runs, timed or not, include those on the perfect crystal, and the semilocal search for the defect's structures."]}}